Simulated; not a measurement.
{"formula": "CaZn7O8", "space_group": "P3m1", "property": "Bader charges", "method": {"name": "r²SCAN, with Bader's analysis of the density", "program": "our DFT code", "known_error": "In our tests on over 100 crystals, our DFT code's and VASP's mean charges of an element differed by 0.01 e in the median, and by about 0.3 e at most, in perchlorates, where our DFT code's match a calculation with all the electrons."}, "notes": ["Sites are numbered by element in the order of the structure's list, and are given only where an element's atoms differ by 0.05 e or more.", "A Bader charge is not an oxidation state: in a salt it's usually smaller, and in an alloy it also counts how the atoms share the space.", "Our own script averages the atoms' charges, and gives any maximum of the density on a bond between two like atoms of a non-metal or metalloid to those atoms.", "The remaining notes are on the crystal's structure and ground state.", "The gap of an oxide of Zn, Cd, In or tetravalent Sn in r²SCAN is often half the real one."], "structure": {"cell": {"a": 6.602, "c": 5.25}, "sites": [["Ca", "1a", 0, 0, 0], ["Zn", "1b", "1/3", "2/3", 0.4976], ["Zn", "3d", 0.5001, 0.4999, 0.9967], ["Zn", "3d", 0.8285, 0.1715, 0.5012], ["O", "1a", 0, 0, 0.4307], ["O", "1b", "1/3", "2/3", 0.8796], ["O", "3d", 0.4987, 0.5013, 0.3764], ["O", "3d", 0.8196, 0.1804, 0.873]], "relaxed_in": "r²SCAN", "starting_structure": "a calculated one, made by putting other elements into a structure from the Materials Project or the Crystallography Open Database and relaxing it with the learned potential PET-OMat"}, "values": {"mean_charges_e": {"Ca": 1.53, "Zn": 1.27, "O": -1.31}, "charges_of_unlike_sites_e": {"O1": -1.34, "O2": -1.29, "O3": -1.28, "O4": -1.32}, "mean_basin_volumes_Å3": {"Ca": 12.2, "Zn": 10.8, "O": 13.8}}, "ground_state": {"method": "r²SCAN", "program": "our DFT code", "energy_above_hull_meV_per_atom": 39, "magnetic_order": "none"}, "run_times": {"this_property": ["Our DFT code, r²SCAN single point with Bader charges (16 atoms, 243 k-points): 23 s on 4 vCPUs (AMD EPYC)."]}}